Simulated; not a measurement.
{"formula": "Mg4In2Ga", "space_group": "Cmcm", "property": "relaxed structure and formation energy", "method": {"name": "r²SCAN", "program": "dft", "known_error": "On alloys and other crystals with few anions or none in our tests, it missed measured formation enthalpies by 0.05 eV per atom and volumes by 1.5% on average. Its competing phases and elements may have used any of our builds. Put on one zero, their energies agreed within 0.13 meV per atom in nine of ten, but about one magnetic run in fifty ended in another state."}, "notes": ["A learned potential took the relaxation's first steps, and DFT finished it. No distortion of lower symmetry was looked for, except any that an order of spins or orbitals brings, so the crystal may be unstable against one.", "The hull is built from a list of measured and predicted phases of these elements, in the same method. Most of those were relaxed by a learned potential and then loosely by DFT, which in a few left the potential's cell as it was.", "The states at the Fermi level are averaged over about 0.1 eV.", "A label such as Mg1 counts that element's sites, in the structure's order.", "The formation energy is relative to hcp Mg, tetragonal In and α-Ga.", "Our list of phases has no other structure of this formula, so none was compared."], "caution": "Some of these results are doubtful; see the notes after them.", "structure": {"cell": {"a": 4.524, "b": 9.15, "c": 15.25}, "sites": [["Mg", "4a", 0, 0, 0], ["Mg", "4c", 0, 0.3162, 0.25], ["Mg", "8f", 0, 0.3825, 0.6465], ["In", "8f", 0, 0.3082, 0.0593], ["Ga", "4c", 0, 0.0046, 0.25]], "relaxed_in": "r²SCAN", "before_relaxation": {"source": "a calculated one from the Alexandria database", "space_group": "Cmcm", "cell": {"a": 4.964, "b": 8.37, "c": 15.556}, "sites": [["Mg", "4a", 0, 0, 0], ["Mg", "4c", 0, 0.3496, 0.25], ["Mg", "8f", 0, 0.3181, 0.6496], ["In", "8f", 0, 0.3378, 0.0612], ["Ga", "4c", 0, 0.0142, 0.25]]}}, "values": {"formation_energy_eV_per_atom": -0.061, "energy_above_hull_meV_per_atom": 86, "cohesive_energy_eV_per_atom": 2.13, "band_gap_eV": 0.0, "states_at_fermi_level_per_eV_per_atom": 0.38, "unenhanced_sommerfeld_coefficient_mJ_per_K2_per_mol_of_atoms": 0.9, "density_g_per_cm3": 4.17, "volume_Å3_per_atom": 22.54, "magnetic_order": "none", "dimensions_of_bonding": 3, "is_polar": false, "nearest_neighbours_Å": {"Mg–Ga": 2.84, "Mg–In": 2.91}, "neighbours": {"Mg1": "6 In (2 at 2.96 and 4 at 3.00 Å) and 4 Mg at 3.36 Å", "Mg2": "3 Ga (2 at 2.84 and 1 at 2.85 Å), 2 In at 2.91 Å and 6 Mg (2 at 3.18 and 4 at 3.30 Å)", "Mg3": "2 Ga at 2.94 Å, 4 In (1 at 3.13, 2 at 3.15 and 1 at 3.21 Å) and 6 Mg at 3.16 to 3.36 Å", "In": "8 Mg at 2.91 to 3.21 Å and 2 In at 3.08 Å", "Ga": "7 Mg (2 at 2.84, 1 at 2.85 and 4 at 2.94 Å)"}, "lowest_mixture_of_other_formulas": [{"formula": "Mg6In2Ga", "space_group": "P-62m", "share_of_atoms": 0.429, "formation_energy_eV_per_atom": -0.145, "structure_is_from": "Alexandria"}, {"formula": "MgIn", "space_group": "P4/mmm", "share_of_atoms": 0.381, "formation_energy_eV_per_atom": -0.136, "structure_is_from": "the Materials Project"}, {"formula": "MgGa", "space_group": "Cmcm", "share_of_atoms": 0.191, "formation_energy_eV_per_atom": -0.173, "structure_is_by_analogy": true}], "energy_above_that_mixture_meV_per_atom": 86}, "notes_on_the_results": {"notes": ["The crystal's relaxation moved far from the starting structure.", "No moments survive from a start with parallel spins."]}, "run_times": {"relaxation_and_ground_state": ["The learned potential PET-MAD, first guess at the structure, which DFT may not use (14 atoms): 11 s on 4 vCPUs (AMD EPYC).", "r²SCAN single point, 2 runs (14 atoms): 19 s (120 k-points, light settings) and 32 s (32 k-points, spin-polarised) on 4 vCPUs (Intel Xeon).", "r²SCAN single point, 2 runs (14 atoms): 13 s (324 k-points) and 15 s (120 k-points, spin-polarised, light settings) on 16 vCPUs (Intel Xeon).", "r²SCAN relaxation, 3 runs (14 atoms): from 20 s (128 k-points, 4 steps) to 29 s (324 k-points, 5 steps) on 16 vCPUs (Intel Xeon), summing to 72 s.", "r²SCAN single point with band energies (14 atoms, 225 k-points, bands at 154 k-points): 25 s on 16 vCPUs (Intel Xeon).", "Together these used 37 vCPU-minutes."]}}